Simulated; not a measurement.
{"formula": "CoGa3", "space_group": "P4_2/mnm", "property": "relaxed structure and ground state", "method": {"name": "PBE", "program": "dft", "in_general": "The crystal is relaxed with density functional theory in a plane-wave PAW code, using PBE, a GGA functional, with spin. DFT starts from a learned potential's guess (PET-MAD or PET-OMat) where that lies near the starting structure, and from the starting structure too where the guess goes far. A few collinear magnetic orders are tried wherever a moment survives, and the relaxation keeps the starting symmetry unless such an order lowers it. All this is at 0 K, for perfectly ordered crystals, without zero-point energy, spin–orbit coupling, a Hubbard U or long-range dispersion forces."}, "structure": {"cell": {"a": 6.261, "c": 6.483}, "sites": [["Co", "4f", 0.1553, 0.1553, 0], ["Ga", "4c", 0, 0.5, 0], ["Ga", "8j", 0.348, 0.348, 0.2567]], "relaxed_in": "PBE", "starting_structure": "a measured one from the Crystallography Open Database", "before_relaxation": {"space_group": "P4_2/mnm", "cell": {"a": 6.23, "c": 6.431}, "sites": [["Co", "4f", 0.1538, 0.1538, 0], ["Ga", "4c", 0, 0.5, 0], ["Ga", "8j", 0.348, 0.348, 0.2546]]}}, "values": {"volume_Å3_per_atom": 15.88, "density_g_per_cm3": 7.01, "formation_energy_eV_per_atom": -0.257, "band_gap_eV": 0.0, "magnetic_order": "none"}, "measured": ["Measured at an unlisted temperature: a = 6.230 Å and c = 6.431 Å (Journal of Solid State Chemistry 164, 100, 2002; COD 1536084). The relaxed volume is 1.8% larger. In the measured cell, the relaxed fractional coordinates put every atom within 0.02 Å of its measured place."], "notes_on_the_results": {"notes": ["Relaxed CoGa₃: space group P4_2/mnm, 16 atoms in the primitive cell, 15.88 Å³ per atom, 7.01 g/cm³", "Neighbours: Co has 8 Ga (2 at 2.37, 2 at 2.38 and 4 at 2.49 Å) and 1 Co at 2.75 Å. Ga1 has 2 Co at 2.37 Å (180° apart) and 8 Ga (4 at 2.85 and 4 at 2.90 Å). Ga2 has 3 Co (1 at 2.38 and 2 at 2.49 Å) and 5 Ga (1 at 2.69, 2 at 2.85 and 2 at 2.90 Å).", "Formation energy: −0.257 eV per atom, from ferromagnetic hcp Co (space group P6_3/mmc) and α-Ga (space group Cmce).", "Magnetism: no moments. No lower state came from starting with parallel or opposed spins.", "Band gap (PBE): none, as the valence and conduction bands overlap, by at least 0.63 eV. The density of states at the Fermi level, averaged over about 0.1 eV, is 0.22 per eV per atom."]}, "run_times": {"this_calculation": ["PBE single point, 11 runs: from 14 s (16 atoms, 128 k-points, light settings) to 77 s (32 atoms, 4×4×4 k-mesh, spin-polarised, light settings) on 4 vCPUs (AMD EPYC), summing to 5.2 min.", "PBE relaxation (16 atoms, 150 k-points, 5 steps): 31 s on 4 vCPUs (AMD EPYC).", "PBE single point with band energies, 2 runs (16 atoms, 192 k-points): 15 s (bands at 108 k-points) and 15 s (bands at 286 k-points) on 16 vCPUs.", "PBE single point with band energies, 2 runs (16 atoms, 192 k-points): 18 s (bands at 37 k-points) and 21 s (bands at 28 k-points) on 4 vCPUs (AMD EPYC).", "Together these used 34 vCPU-minutes."]}}